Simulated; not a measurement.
{"formula": "C16H22N2O4S", "space_group": "P1", "property": "spin–orbit splittings at the band edges", "method": {"name": "r²SCAN with spin–orbit coupling", "program": "dft", "known_error": "In our tests on 11 semiconductors with no atom heavier than tellurium, r²SCAN's split-off energies were typically 5% under the measured ones (in Carrier and Wei, arXiv:cond-mat/0403409), while its gaps are usually too narrow, and its spin splittings have had only one test against measurement (Sakano et al., arXiv:1205.3005)."}, "notes": ["The bands, and so the gap, were made self-consistent with spin–orbit coupling, with no atom moved.", "Coordinates of k are in the reciprocal axes of the conventional cell."], "caution": "The crystal's structure or ground state is in some doubt; see the notes after the results.", "structure": {"cell": {"a": 5.12, "b": 5.746, "c": 15.14, "alpha": 82.33, "beta": 82.45, "gamma": 68.43}, "sites": [["C", "1a", 0, 0, 0], ["C", "1a", 0.0029, 0.9137, 0.3421], ["C", "1a", 0.0975, 0.1901, 0.0068], ["C", "1a", 0.1441, 0.3622, 0.7134], ["C", "1a", 0.1696, 0.8704, 0.132], ["C", "1a", 0.2742, 0.6978, 0.2139], ["C", "1a", 0.3573, 0.5957, 0.7748], ["C", "1a", 0.4785, 0.6199, 0.8532], ["C", "1a", 0.58, 0.5291, 0.193], ["C", "1a", 0.5684, 0.3395, 0.4378], ["C", "1a", 0.6071, 0.7881, 0.8518], ["C", "1a", 0.6869, 0.9053, 0.5227], ["C", "1a", 0.7299, 0.8165, 0.9268], ["C", "1a", 0.7929, 0.1126, 0.4806], ["C", "1a", 0.865, 0.9802, 0.9254], ["C", "1a", 0.9263, 0.1916, 0.5496], ["H", "1a", 0.0306, 0.3197, 0.5176], ["H", "1a", 0.0796, 0.0282, 0.583], ["H", "1a", 0.0892, 0.3479, 0.9583], ["H", "1a", 0.1149, 0.183, 0.73], ["H", "1a", 0.1405, 0.5842, 0.2297], ["H", "1a", 0.2879, 0.354, 0.6531], ["H", "1a", 0.4239, 0.8526, 0.3091], ["H", "1a", 0.4158, 0.4395, 0.49], ["H", "1a", 0.4632, 0.4976, 0.9133], ["H", "1a", 0.4567, 0.2853, 0.3924], ["H", "1a", 0.5517, 0.9641, 0.5836], ["H", "1a", 0.5971, 0.4322, 0.1342], ["H", "1a", 0.5677, 0.8577, 0.4781], ["H", "1a", 0.6196, 0.9063, 0.7901], ["H", "1a", 0.6524, 0.388, 0.2489], ["H", "1a", 0.6649, 0.4695, 0.4017], ["H", "1a", 0.7157, 0.6405, 0.1787], ["H", "1a", 0.7154, 0.6992, 0.9884], ["H", "1a", 0.7623, 0.2892, 0.5996], ["H", "1a", 0.8655, 0.7382, 0.5419], ["H", "1a", 0.8732, 0.1064, 0.8658], ["H", "1a", 0.9446, 0.5154, 0.7025], ["O", "1a", 0.0337, 1.0137, 0.4133], ["O", "1a", 0.2647, 0.4004, 0.7883], ["O", "1a", 0.3395, 0.7288, 0.7044], ["O", "1a", 0.7852, 0.8939, 0.3246], ["N", "1a", 0.0445, 0.8197, 0.072], ["N", "1a", 0.2497, 0.8349, 0.29], ["S", "1a", 0.2408, 0.1473, 0.1056]], "relaxed_in": "r²SCAN+rVV10", "starting_structure": "a measured one from the Crystallography Open Database"}, "values": {"r²SCAN_gap_without_the_coupling_eV": 1.93, "r²SCAN_gap_with_the_coupling_eV": 1.93, "valence_top_at": "zone-boundary point k = (0.5, 0.5, 0.5)", "conduction_bottom_at": "zone-boundary point k = (0.5, 0.5, 0)", "valence_spin_splitting_meV": 0, "valence_spin_splitting_coefficient_α_eV_Å": "under 0.05", "conduction_spin_splitting_meV": 0, "conduction_spin_splitting_coefficient_α_eV_Å": "under 0.05"}, "ground_state": {"method": "r²SCAN+rVV10", "program": "dft", "energy_above_hull_meV_per_atom": 174, "magnetic_order": "none"}, "notes_on_the_results": {"notes": ["Without the coupling, neither edge is a threefold level that lies clear of the other bands, so no split-off energy is given.", "Spins at the valence edge: the band's two branches lie within 1 meV of each other. Near the zone-boundary point k = (0.5, 0.5, 0.5) they have no splitting that is linear in k, or one with a coefficient under 0.05 eV Å.", "Spins at the conduction edge: the band's two branches lie within 1 meV of each other. Near the zone-boundary point k = (0.5, 0.5, 0) they have no splitting that is linear in k, or one with a coefficient under 0.05 eV Å.", "The remaining notes are on the crystal's structure and ground state.", "Its volume ends 7% smaller than in the measured structure from which it began. The calculation leaves out thermal and zero-point expansion.", "In our tests on crystals of molecules, so narrow a gap in r²SCAN+rVV10 was typically 25 to 40% narrower than HSE06's, which may itself be too narrow."]}, "run_times": {"this_property": ["r²SCAN single point, 2 runs (45 atoms): 9 s (30 k-points) and 24 s (112 k-points) on 16 vCPUs (AMD EPYC).", "r²SCAN single point with band energies, 2 runs (45 atoms, 30 k-points): 13 s (bands at 31 k-points) and 27 s (bands at 104 k-points) on 16 vCPUs (AMD EPYC).", "r²SCAN+SOC single point with band energies (45 atoms, 30 k-points, with a search for the band edges over many further k-points): 1.9 min on 16 vCPUs (AMD EPYC).", "Together these used 50 vCPU-minutes."]}}